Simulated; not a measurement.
{"formula": "Ba2CuF6", "space_group": "Cmce", "property": "Bader charges", "method": {"name": "r²SCAN+U (U = 3 eV on Cu), with Bader's analysis of the density", "program": "our DFT code", "known_error": "In our tests on over 100 crystals, our DFT code's and VASP's mean charges of an element differed by 0.01 e in the median, and by about 0.3 e at most, in perchlorates, where our DFT code's match a calculation with all the electrons."}, "notes": ["A Bader charge is not an oxidation state: in a salt it's usually smaller, and in an alloy it also counts how the atoms share the space.", "Our own script averages the atoms' charges, and gives any maximum of the density on a bond between two like atoms of a non-metal or metalloid to those atoms.", "The remaining notes are on the crystal's structure and ground state.", "In our tests on five chlorides and bromides, the gap in r²SCAN with a U was up to 1.5 eV too narrow. We have tested no fluoride, whose gap may be several eV too narrow.", "r²SCAN+U can choose the wrong magnetic order, or give one to a crystal that really has none."], "caution": "The crystal's structure or ground state is in some doubt; see the notes after the results.", "structure": {"cell": {"a": 15.82, "b": 5.823, "c": 5.914}, "sites": [["Ba", "8d", 0.35, 0, 0], ["Cu", "4a", 0, 0, 0], ["F", "8d", 0.1186, 0, 0], ["F", "8e", 0.25, 0.248, 0.25], ["F", "8f", 0, 0.2132, 0.67]], "relaxed_in": "r²SCAN+U (U = 3 eV on Cu)", "starting_structure": "a calculated one from the Alexandria database"}, "values": {"mean_charges_e": {"Ba": 1.73, "Cu": 1.39, "F": -0.81}, "mean_basin_volumes_Å3": {"Ba": 23.0, "Cu": 8.9, "F": 13.5}}, "ground_state": {"method": "r²SCAN+U", "program": "our DFT code", "energy_above_hull_meV_per_atom": 0, "magnetic_order": "ferromagnetic", "kind_of_order_is_decided_in_this_method": false}, "notes_on_the_results": {"notes": ["The remaining notes are on the crystal's structure and ground state.", "The magnetic order is undecided, since the lowest states are too close to rank with confidence."]}, "run_times": {"this_property": ["Our DFT code, r²SCAN+U single point with Bader charges (18 atoms, 288 k-points, spin-polarised): 60 s on 16 vCPUs (AMD EPYC)."]}}